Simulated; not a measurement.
{"formula": "La6CoPdPt2", "space_group": "R3", "property": "optical response and colour of a metal", "method": {"name": "r²SCAN", "program": "dft", "known_error": "In our tests on 21 metals, its reflectance near 633 nm missed the measured one by 4 percentage points in the median, but by 19 to 28 in copper, TiN and AuAl₂, and in an earlier test by 38 in VN."}, "notes": ["The spectrum is that of independent particles, without local fields or spin–orbit coupling. The free electrons' damping isn't calculated, but taken as 0.1 eV. The transitions between bands are smeared by 0.1 eV, and their lifetimes, which would smooth peaks and dips, are left out.", "A reflectance is a flat surface's at normal incidence, and the colour is that of its mirror reflection in daylight. They and ε are means over polarisations. The film is free-standing and has that mean ε, and the sunlight is AM1.5G. The sphere is far smaller than the wavelength, and a value for a range is a mean over photon energy.", "r²SCAN misplaces the f levels of La, so the transitions from or to them are unreliable.", "The lowest plasmon is taken as the first energy at which ε₁ rises through zero with an ε₂ under 2, or under 5 if that zero is sharp. The strongest peak of energy loss can lie far higher. Over 8 eV ε₁ often grazes zero, so the plasmon can be many eV wide, and another zero could have counted. Its energy hasn't been tested against measurement.", "The remaining notes are on the crystal's structure and ground state.", "r²SCAN puts the magnetic metals Cr, Fe and Co too low in energy beside many of their compounds, so one that has been made can seem unstable, most of all where that element is among its competing phases."], "values": {"unscreened_plasma_energy_of_free_electrons_eV": 2.09, "least_unscreened_plasma_energy_over_polarisations_eV": 1.9, "polarisation_of_plasmon_and_onset": "along c", "lowest_plasmon_eV": 10.96, "interband_onset_eV": null, "reflectance_percent": {"450 nm": 51, "550 nm": 52, "633 nm": 56, "650 nm": 56}, "permittivity_at_633_nm": {"ε1": -3.5, "ε2": 17}, "interband_ε2": {"0.5 eV": 70, "0.75 eV": 47, "1 eV": 38, "1.25 eV": 27, "1.5 eV": 23, "2 eV": 17, "3 eV": 9.1, "5 eV": 7.2}, "plasmonic_quality_−ε1/ε2_at_633_nm": 0.2, "colour_CIELAB": {"L*": 78, "a*": 1, "b*": 2, "C*": 2}, "sunlight_absorbed_by_an_opaque_piece_percent": 43, "daylight_through_a_10_nm_film_percent": 29, "width_of_hyperbolic_range_eV": 0.0, "absorption_of_a_small_sphere_in_water_um2_per_um3": {"400 to 700 nm": 21, "700 to 1350 nm": 5.8}, "mean_interband_ε2_from_800_to_2500_nm": 38}, "structure": {"cell": {"a": 7.191, "c": 19.969}, "sites": [["La", "9b", 0.0017, 0.6591, 0], ["La", "9b", 0.0382, 0.3452, 0.8273], ["Co", "3a", 0, 0, 0.0694], ["Pd", "3a", 0, 0, 0.5699], ["Pt", "3a", 0, 0, 0.4252], ["Pt", "3a", 0, 0, 0.9201]], "relaxed_in": "r²SCAN", "starting_structure": "a calculated one from the Alexandria database"}, "ground_state": {"method": "r²SCAN", "program": "dft", "energy_above_hull_meV_per_atom": 108, "magnetic_order": "none"}, "notes_on_the_results": {"notes": ["The free electrons' plasma energy is 2.09 eV (1.9 across c and 2.4 along c). The plasmon is given for light polarised along c, where the crystal conducts best. That polarisation's ε₁ first rises through zero at 0.11 eV, but with an ε₂ of 480 that is too damped to count as a plasmon. The lowest zero that is sharp, or has little loss, is the plasmon at 10.96 eV.", "Up to 8 eV, the mean ε₂ of the transitions between bands has a local peak of 9.8 at 3.8 eV. For light polarised along c, the ε₂ of the transitions between bands is already over 1 at 0.3 eV, the lowest energy that is looked at, so no onset is given. A clear window, in which it stays under 1 just above the plasmon, is looked for only where the plasmon lies under 5 eV.", "At 633 nm, depending on the polarisation, it reflects 54% across c and 60% along c, a contrast of 6 points.", "The absorption of a small sphere of it in water has no strong, clear peak between 0.5 and 5 eV, but rises to 74 μm² per μm³ by 5 eV. The sphere's plasmon needs ε₁ near −3.5 and a small ε₂.", "From 3.26 eV to 3.95 eV, ε₁ is negative for one polarisation and positive for another. But to count as hyperbolic it has to be larger in size than ε₂ in both, and no such range is 0.05 eV wide. Within that stretch it comes nearest at 3.48 eV, where ε is 1.8 + 8.0i across c and −1.7 + 7.9i along c."]}, "run_times": {"this_property": ["r²SCAN single point with independent-particle optics (10 atoms, 6×6×6 k-mesh, 243 bands, k·p interpolation between the k-points): 4.6 min on 4 vCPUs (AMD EPYC)."]}}